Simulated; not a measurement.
{"formula": "Sc2Pd3Pt3", "space_group": "Pmmm", "property": "relaxed structure and formation energy", "method": {"name": "r²SCAN", "program": "our DFT code", "known_error": "On alloys and other crystals with few anions or none in our tests, it missed measured formation enthalpies by 0.05 eV per atom and volumes by 1.5% on average. Its competing phases and elements may have used any of our builds. Put on one zero, their energies agreed within 0.13 meV per atom in nine of ten, but about one magnetic run in fifty ended in another state."}, "notes": ["A learned potential took the relaxation's first steps, and DFT finished it. No distortion of lower symmetry was looked for, except any that an order of spins or orbitals brings, so the crystal may be unstable against one.", "The values with spin–orbit coupling rest on a further run, with no atom moved. All the others leave it out. In our tests on six compounds, our DFT code and VASP differed by 0.01 eV per atom on average in the coupling's effect on the formation energy.", "The hull is built from a list of measured and predicted phases of these elements, in the same method. Most of those were relaxed by a learned potential and then loosely by DFT, which in a few left the potential's cell as it was.", "In our tests the cohesive energies of 22 transition metals missed by 0.4 eV per atom on average, and a compound carries its elements' errors in proportion.", "The states at the Fermi level are averaged over about 0.1 eV.", "A label such as Pd1 counts that element's sites, in the structure's order.", "The formation energy is relative to hcp Sc (ferromagnetic in r²SCAN, unlike the real metal; the moments lower that metal by about 40 meV per Sc atom), fcc Pd (ferromagnetic in r²SCAN, unlike the real metal; the moments lower that metal by about 10 meV per Pd atom) and fcc Pt.", "Our list of phases has no other structure of this formula, so none was compared."], "structure": {"cell": {"a": 3.977, "b": 3.96, "c": 7.983}, "sites": [["Sc", "2q", 0, 0, 0.2504], ["Pd", "1e", 0, 0.5, 0], ["Pd", "2t", 0.5, 0.5, 0.2489], ["Pt", "1b", 0.5, 0, 0], ["Pt", "1d", 0.5, 0, 0.5], ["Pt", "1g", 0, 0.5, 0.5]], "relaxed_in": "r²SCAN", "before_relaxation": {"source": "a calculated one from the Alexandria database", "space_group": "Pmmm", "cell": {"a": 4.002, "b": 4.003, "c": 8.023}, "sites": [["Sc", "2q", 0, 0, 0.2506], ["Pd", "1e", 0, 0.5, 0], ["Pd", "2t", 0.5, 0.5, 0.2492], ["Pt", "1b", 0.5, 0, 0], ["Pt", "1d", 0.5, 0, 0.5], ["Pt", "1g", 0, 0.5, 0.5]]}}, "values": {"formation_energy_eV_per_atom": -0.998, "energy_above_hull_meV_per_atom": 2, "cohesive_energy_eV_per_atom": 5.67, "band_gap_eV": 0.0, "states_at_fermi_level_per_eV_per_atom": 0.72, "unenhanced_sommerfeld_coefficient_mJ_per_K2_per_mol_of_atoms": 1.69, "density_g_per_cm3": 13.13, "volume_Å3_per_atom": 15.72, "magnetic_order": "none", "formation_energy_with_spin_orbit_eV_per_atom": -0.978, "band_gap_with_spin_orbit_eV": 0.0, "states_at_fermi_level_with_spin_orbit_per_eV_per_atom": 0.74, "dimensions_of_bonding": 3, "is_polar": false, "nearest_neighbours_Å": {"Pd–Pt": 2.81, "Pt–Pt": 2.81, "Sc–Pd": 2.81}, "neighbours": {"Sc": "6 Pd at 2.81 Å and 6 Pt (2 at 2.81 and 4 at 2.82 Å) [cuboctahedron]", "Pd1": "4 Pt at 2.81 Å, 4 Pd at 2.81 Å and 4 Sc at 2.81 Å [cuboctahedron]", "Pd2": "6 Pt (2 at 2.81 and 4 at 2.82 Å), 4 Sc at 2.81 Å and 2 Pd at 2.81 Å [cuboctahedron]", "Pt1": "8 Pd at 2.81 Å and 4 Sc at 2.82 Å [cuboctahedron]", "Pt2": "4 Pt at 2.81 Å, 4 Sc at 2.82 Å and 4 Pd at 2.82 Å [cuboctahedron]", "Pt3": "4 Pt at 2.81 Å, 4 Sc at 2.81 Å and 4 Pd at 2.82 Å [cuboctahedron]"}, "shortest_distances_of_other_pairs_Å": {"Sc–Sc": 3.96}, "lowest_mixture_of_other_formulas": [{"formula": "ScPdPt2", "space_group": "P4/mmm", "share_of_atoms": 0.5, "formation_energy_eV_per_atom": -1.041, "structure_is_from": "Alexandria"}, {"formula": "ScPd2Pt", "space_group": "P4/mmm", "share_of_atoms": 0.5, "formation_energy_eV_per_atom": -0.959, "structure_is_by_analogy": true}], "energy_above_that_mixture_meV_per_atom": 2}, "notes_on_the_results": {"notes": ["The relaxed crystal is itself among the listed phases, one from Alexandria.", "No lower state came from starting with parallel or opposed spins."]}, "run_times": {"relaxation_and_ground_state": ["The learned potential PET-MAD, first guess at the structure, which DFT may not use (8 atoms): 18 s on 4 vCPUs (Intel Xeon).", "Our DFT code, r²SCAN single point, 11 runs (8 atoms): from 12 s (64 k-points, spin-polarised) to 32 s (700 k-points) on 4 vCPUs (Intel Xeon), summing to 3.6 min.", "Our DFT code, r²SCAN single point, 2 runs (16 atoms, spin-polarised, light settings): 24 s (160 k-points) and 42 s (150 k-points) on 16 vCPUs (Intel Xeon).", "Our DFT code, r²SCAN relaxation (8 atoms, 294 k-points, 5 steps): 11 s on 16 vCPUs (Intel Xeon).", "Our DFT code, r²SCAN single point with band energies (8 atoms, 392 k-points, bands at 296 k-points): 11 s on 16 vCPUs (Intel Xeon).", "Our DFT code, r²SCAN single point with density of states (8 atoms, 144 k-points, 1,152-point k-mesh for the density of states): 33 s on 4 vCPUs (Intel Xeon).", "Our DFT code, r²SCAN+SOC single point with density of states (8 atoms, 144 k-points, 1,152-point k-mesh for the density of states): 30 s on 16 vCPUs (Intel Xeon).", "Together these used 49 vCPU-minutes."]}}